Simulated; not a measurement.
{"formula": "Rb3Y2ScTe6", "space_group": "C2/m", "property": "orbital make-up of the electronic states", "method": {"name": "r²SCAN+rVV10, with Löwdin's projections of the states", "program": "our DFT code", "known_error": "In our tests on 61 crystals, our DFT code and VASP agreed within 0.05 eV on a centre and 1 point on a share nine times in ten, but another choice of orbitals often changes a share by 10 to 60% of itself, and typically moves a centre by 0.1 eV, or by 0.3 for an early metal's d and 0.7 for a metal's p."}, "notes": ["Our DFT code projects the states on free atoms' orbitals, made orthogonal by Löwdin's method, and our own script averages over energy, so counts and shares are approximate.", "A shell's centre is the mean energy of the middle 80% of its filled states, over all its element's atoms, and its marks are the means around their 10% and 90% points. Its count includes its share of the bonds, so a formally empty shell has one too.", "Energies are from the valence-band top, and states are counted down to −17 eV. A shell may have gaps between its marks, so its centre is a mean and needn't be a level. Weight in a distant band can pull a mark far out, and the centre too.", "The shares of the highest filled and the lowest empty state are means over any states that are degenerate with them. Those within 0.3 eV can differ, since a flatter band nearby can outweigh that state.", "The rest of the states lies in shells that aren't named, such as most elements' outer s, or in no orbital, as between the atoms. Most metals' empty p shells aren't projected on, so their neighbours' counts and shares take in part of that weight.", "The d shells of Y and Sc are wide enough to take in part of the neighbours' states, so their weight in the filled states can be too high.", "These states are calculated without spin–orbit coupling, which would split Rb 4p and Te 5p.", "The remaining notes are on the crystal's structure and ground state.", "The gap in r²SCAN+rVV10 is typically 20 to 30% too narrow, by our tests.", "With spin–orbit coupling a gap in r²SCAN+rVV10 is usually too narrow, so it needn't be nearer the real one than the gap without."], "values": {"filled_shells": {"Rb 4p": {"electrons_per_atom": 6.0, "centre_eV": -11.33, "lower_mark_eV": -11.5, "upper_mark_eV": -10.8}, "Y 4d": {"electrons_per_atom": 1.8, "centre_eV": null, "lower_mark_eV": null, "upper_mark_eV": -1.2}, "Sc 3d": {"electrons_per_atom": 1.6, "centre_eV": -1.86, "lower_mark_eV": null, "upper_mark_eV": -1.2}, "Te 5s": {"electrons_per_atom": 1.8, "centre_eV": -10.16, "lower_mark_eV": -11.0, "upper_mark_eV": -9.7}, "Te 5p": {"electrons_per_atom": 4.9, "centre_eV": -1.78, "lower_mark_eV": -3.0, "upper_mark_eV": -0.8}}, "shares_within_0.3_eV_of_the_valence_band_top_percent": {"Te 5p": 94, "Y 4d": 3, "Sc 3d": 1, "the rest": 2}, "shares_within_0.3_eV_of_the_conduction_band_bottom_percent": {"Sc 3d": 44, "Y 4d": 37, "Te 5p": 6, "the rest": 13}, "shares_of_the_highest_filled_state_percent": {"Te 5p": 98, "the rest": 1}, "shares_of_the_lowest_empty_state_percent": {"Y 4d": 42, "Sc 3d": 37, "Te 5p": 4, "the rest": 16}}, "structure": {"cell": {"a": 7.671, "b": 13.286, "c": 8.799, "beta": 106.91}, "sites": [["Rb", "2a", 0, 0, 0], ["Rb", "4g", 0, 0.3294, 0], ["Y", "4h", 0, 0.1662, 0.5], ["Sc", "2d", 0, 0.5, 0.5], ["Te", "4i", 0.2446, 0, 0.6996], ["Te", "8j", 0.2269, 0.3389, 0.6978]], "relaxed_in": "r²SCAN+rVV10", "starting_structure": "a calculated one from the Alexandria database"}, "ground_state": {"method": "r²SCAN+rVV10", "program": "our DFT code", "energy_above_hull_meV_per_atom": 5, "magnetic_order": "none"}, "notes_on_the_results": {"notes": ["Part of Y 4d lies far down, among the s bands, which pull its lower mark down to −8.8 eV, and can pull its centre too, which comes out at −2.48 eV, so neither is given as a value.", "Part of Sc 3d lies far down, among the s bands, which pull its lower mark down to −5.9 eV, so that isn't given as a value.", "The highest energy at which Rb 4p holds most of the states is −11.16 eV, and the next band begins 0.20 eV above that."]}, "run_times": {"this_property": ["Our DFT code, r²SCAN+rVV10 single point with density of states (12 atoms, 48 k-points, 567-point k-mesh for the density of states): 73 s on 16 vCPUs (Intel Xeon)."]}}